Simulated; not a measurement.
{"formula": "HfAu", "space_group": "P4/nmm", "property": "Bader charges", "method": {"name": "r²SCAN, with Bader's analysis of the density", "program": "our DFT code", "known_error": "In our tests on over 100 crystals, our DFT code's and VASP's mean charges of an element differed by 0.01 e in the median, and by about 0.3 e at most, in perchlorates, where our DFT code's match a calculation with all the electrons."}, "notes": ["A Bader charge is not an oxidation state: in a salt it's usually smaller, and in an alloy it also counts how the atoms share the space.", "Our own script averages the atoms' charges, and gives any maximum of the density on a bond between two like atoms of a non-metal or metalloid to those atoms.", "Electrons between the atoms, as in an electride, count as an atom's unless the density has a maximum there.", "The values leave out spin–orbit coupling."], "values": {"mean_charges_e": {"Hf": 1.12, "Au": -1.06}, "mean_basin_volumes_Å3": {"Hf": 16.4, "Au": 21.9}, "electrons_outside_the_atoms_per_formula_unit": 0.05}, "structure": {"origin_choice": 2, "cell": {"a": 3.491, "c": 6.33}, "sites": [["Hf", "2c", 0.25, 0.25, 0.1485], ["Au", "2c", 0.25, 0.25, 0.6278]], "relaxed_in": "r²SCAN", "starting_structure": "a calculated one from the Materials Project"}, "ground_state": {"method": "r²SCAN", "program": "our DFT code", "energy_above_hull_meV_per_atom": 0, "magnetic_order": "none"}, "notes_on_the_results": {"notes": ["The density has maxima away from the nuclei, whose 0.05 electrons per formula unit belong to no atom."]}, "run_times": {"this_property": ["Our DFT code, r²SCAN single point with Bader charges (4 atoms, 2,744 k-points): 32 s on 4 vCPUs (Intel Xeon)."]}}